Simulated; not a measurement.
{"formula": "Ti4GeSbN2", "space_group": "P-6m2", "property": "Bader charges", "method": {"name": "r²SCAN, with Bader's analysis of the density", "program": "our DFT code", "known_error": "In our tests on over 100 crystals, our DFT code's and VASP's mean charges of an element differed by 0.01 e in the median, and by about 0.3 e at most, in perchlorates, where our DFT code's match a calculation with all the electrons."}, "notes": ["A Bader charge is not an oxidation state: in a salt it's usually smaller, and in an alloy it also counts how the atoms share the space.", "Our own script averages the atoms' charges, and gives any maximum of the density on a bond between two like atoms of a non-metal or metalloid to those atoms.", "Electrons between the atoms, as in an electride, count as an atom's unless the density has a maximum there.", "The values leave out spin–orbit coupling."], "structure": {"cell": {"a": 3.164, "c": 12.64}, "sites": [["Ti", "2g", 0, 0, 0.3266], ["Ti", "2h", "1/3", "2/3", 0.1598], ["Ge", "1a", 0, 0, 0], ["Sb", "1d", "1/3", "2/3", 0.5], ["N", "2i", "2/3", "1/3", 0.2438]], "relaxed_in": "r²SCAN", "starting_structure": "a calculated one from the Open Quantum Materials Database"}, "values": {"mean_charges_e": {"Ti": 1.48, "Ge": -1.09, "Sb": -0.96, "N": -1.93}, "mean_basin_volumes_Å3": {"Ti": 9.6, "Ge": 22.2, "Sb": 24.9, "N": 12.0}}, "ground_state": {"method": "r²SCAN", "program": "our DFT code", "energy_above_hull_meV_per_atom": 114, "magnetic_order": "none"}, "run_times": {"this_property": ["Our DFT code, r²SCAN single point with Bader charges (8 atoms, 1,024 k-points): 22 s on 4 vCPUs (AMD EPYC)."]}}